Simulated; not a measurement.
{"formula": "VIr2Zn", "space_group": "P4/mmm", "property": "relaxed structure and formation energy", "method": {"name": "r²SCAN", "program": "our DFT code", "known_error": "On magnetic metals in our tests, it missed measured formation enthalpies by 0.08 eV per atom and volumes by 2% on average. Its competing phases and elements may have used any of our builds. Put on one zero, their energies agreed within 0.13 meV per atom in nine of ten, but about one magnetic run in fifty ended in another state."}, "notes": ["A learned potential took the relaxation's first steps, and DFT finished it. No distortion of lower symmetry was looked for, except any that an order of spins or orbitals brings, so the crystal may be unstable against one.", "The values with spin–orbit coupling rest on a further run, with no atom moved and the spins started along c. All the others leave it out. In our tests on six compounds, our DFT code and VASP differed by 0.01 eV per atom on average in the coupling's effect on the formation energy.", "The hull is built from a list of measured and predicted phases of these elements, in the same method. Most of those were relaxed by a learned potential and then loosely by DFT, which in a few left the potential's cell as it was.", "In our tests the cohesive energies of 22 transition metals missed by 0.4 eV per atom on average, and a compound carries its elements' errors in proportion.", "The states at the Fermi level are averaged over about 0.1 eV.", "The formation energy is relative to bcc V, fcc Ir and hcp Zn.", "r²SCAN can give a metal moments that are too large, or that the real one lacks, and can choose the wrong order."], "caution": "Some of these results are doubtful; see the notes after them.", "values": {"formation_energy_eV_per_atom": -0.469, "energy_above_hull_meV_per_atom": 14, "cohesive_energy_eV_per_atom": 5.57, "band_gap_eV": 0.0, "states_at_fermi_level_per_eV_per_atom": 0.54, "unenhanced_sommerfeld_coefficient_mJ_per_K2_per_mol_of_atoms": 1.27, "density_g_per_cm3": 15.17, "volume_Å3_per_atom": 13.7, "magnetic_order": "ferromagnetic", "kind_of_order_is_decided_in_this_method": false, "net_moment_μB_per_formula_unit": 0.62, "formation_energy_with_spin_orbit_eV_per_atom": -0.456, "band_gap_with_spin_orbit_eV": 0.0, "states_at_fermi_level_with_spin_orbit_per_eV_per_atom": 0.57, "dimensions_of_bonding": 3, "is_polar": false, "nearest_neighbours_Å": {"V–Ir": 2.6, "Ir–Zn": 2.67}, "neighbours": {"V": "8 Ir at 2.60 Å and 4 V at 2.83 Å [cuboctahedron]", "Ir": "4 V at 2.60 Å, 4 Zn at 2.67 Å and 4 Ir at 2.83 Å [cuboctahedron]", "Zn": "8 Ir at 2.67 Å and 4 Zn at 2.83 Å [cuboctahedron]"}, "shortest_distances_of_other_pairs_Å": {"V–Zn": 3.42}, "lowest_mixture_of_other_formulas": [{"formula": "VIr", "space_group": "Cmmm", "share_of_atoms": 0.361, "formation_energy_eV_per_atom": -0.605, "structure_is_from": "the Materials Project"}, {"formula": "Ir4Zn9", "space_group": "I4/mmm", "share_of_atoms": 0.361, "formation_energy_eV_per_atom": -0.305, "structure_is_from": "our own calculations"}, {"formula": "VIr3", "space_group": "P6_3/mmc", "share_of_atoms": 0.278, "formation_energy_eV_per_atom": -0.554, "structure_is_from": "the Materials Project"}], "energy_above_that_mixture_meV_per_atom": 14}, "structure": {"cell": {"a": 2.83, "c": 6.842}, "sites": [["V", "1a", 0, 0, 0], ["Ir", "2h", 0.5, 0.5, 0.2425], ["Zn", "1b", 0, 0, 0.5]], "relaxed_in": "r²SCAN", "before_relaxation": {"source": "a calculated one from the Alexandria database", "space_group": "P4/mmm", "cell": {"a": 2.846, "c": 6.95}, "sites": [["V", "1a", 0, 0, 0], ["Ir", "2h", 0.5, 0.5, 0.2394], ["Zn", "1b", 0, 0, 0.5]]}}, "notes_on_the_results": {"notes": ["The VIr₃ in the mixture lies 19 meV per atom below a measured form, which is in space group Pm-3m (COD 1538096).", "Another structure of this formula, one built by analogy with a form of VRh₂Zn, in space group Fm-3m, lies 48 meV per atom above the crystal.", "The magnetic order is undecided, since the lowest states are too close to rank with confidence."]}, "run_times": {"relaxation_and_ground_state": ["The learned potential PET-OMat, first guess at the structure, which DFT may not use (4 atoms): 9 s on 4 vCPUs (AMD EPYC).", "Our DFT code, r²SCAN single point, 7 runs: from 5 s (4 atoms, 768 k-points, light settings) to 22 s (8 atoms, 384 k-points, spin-polarised, light settings) on 4 vCPUs (AMD EPYC), summing to 73 s.", "Our DFT code, r²SCAN single point, 4 runs (spin-polarised): from 17 s (16 atoms, 192 k-points, light settings) to 66 s (16 atoms, 1,152 k-points) on 16 vCPUs (AMD EPYC), summing to 2.0 min.", "Our DFT code, r²SCAN relaxation (4 atoms, 726 k-points, spin-polarised, 6 steps): 19 s on 4 vCPUs (AMD EPYC).", "Our DFT code, r²SCAN relaxation, 4 runs (spin-polarised): from 18 s (4 atoms, 3,888 k-points, 5 steps) to 1.8 min (16 atoms, 1,152 k-points, 5 steps) on 16 vCPUs (AMD EPYC), summing to 3.2 min.", "Our DFT code, r²SCAN single point, 3 runs (8 atoms, spin-polarised, light settings): from 24 s to 50 s (both of those: 400 k-points) on 4 vCPUs (AMD EPYC), summing to 2.0 min.", "Our DFT code, r²SCAN single point with band energies (4 atoms, 4,608 k-points, bands at 337 k-points, spin-polarised): 14 s on 16 vCPUs (AMD EPYC).", "Our DFT code, r²SCAN single point with density of states (4 atoms, 2,744 k-points, spin-polarised): 30 s on 4 vCPUs (AMD EPYC).", "Our DFT code, r²SCAN+SOC single point with density of states (4 atoms, 2,744 k-points): 20 s on 16 vCPUs (AMD EPYC).", "Together these used 1.8 vCPU-hours."]}}